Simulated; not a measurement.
{"formula": "NaCrP2O7", "space_group": "P2_1/c", "property": "band gap and magnetic moments under pressure", "method": {"name": "r²SCAN+U (U = 1 eV on Cr), from cells of slightly less and more volume with the shape and atoms relaxed, at 0 K", "program": "dft", "known_error": "In our tests of r²SCAN on nine mostly stiff crystals without moments, the gap's dE/d ln V was on average 1.0 eV from the measured one and its dE/dP 7 meV per GPa, though a soft crystal's error per GPa can be many times that, and those tests say nothing of a magnet's slopes."}, "notes": ["The remaining notes are on the crystal's structure and ground state.", "In our tests on oxides, the gap in r²SCAN with a U missed measured ones by 0.5 eV on average, and was about as often too wide as too narrow.", "r²SCAN+U can choose the wrong magnetic order, or give one to a crystal that really has none."], "caution": "The crystal's structure or ground state is in some doubt; see the notes after the results.", "values": {"gap_slope_with_pressure_meV_per_GPa": 36.1, "gap_slope_with_log_volume_eV": -3.1, "least_direct_gap_slope_with_log_volume_eV": -3.22, "log_moment_slope_with_log_volume": 0.06, "hydrostatic_bulk_modulus_GPa": 85.9}, "structure": {"cell": {"a": 7.301, "b": 7.819, "c": 9.499, "beta": 111.74}, "sites": [["Na", "4e", 0.2095, 0.0223, 0.2063], ["Cr", "4e", 0.2412, 0.007, 0.7526], ["P", "4e", 0.1725, 0.7109, 0.9558], ["P", "4e", 0.4253, 0.2457, 0.0444], ["O", "4e", 0.0321, 0.5847, 0.8499], ["O", "4e", 0.1379, 0.6038, 0.4007], ["O", "4e", 0.191, 0.7029, 0.1202], ["O", "4e", 0.3087, 0.2156, 0.8772], ["O", "4e", 0.3145, 0.1334, 0.6064], ["O", "4e", 0.3772, 0.6525, 0.9414], ["O", "4e", 0.4877, 0.0823, 0.1378]], "relaxed_in": "r²SCAN+U (U = 1 eV on Cr)", "starting_structure": "a calculated one from the Materials Project"}, "ground_state": {"method": "r²SCAN+U", "program": "dft", "energy_above_hull_meV_per_atom": 0, "band_gap_eV": 3.58, "magnetic_order": "antiferromagnetic", "kind_of_order_is_decided_in_this_method": false}, "notes_on_the_results": {"notes": ["With 2% less and more volume (steps of 0.02 in ln V), and the shape and atoms relaxed, in the same magnetic order, the pressure changes by +1.80 and −1.64 GPa, which is a bulk modulus of 85.9 GPa. Each 1% of volume changes a by 0.28%, b by 0.51% and c by 0.17%, and the angles too.", "The r²SCAN+U gap changes by +61 meV when squeezed and by −63 meV when stretched, so dE/d ln V is −3.10 eV and dE/dP is 36.1 meV per GPa.", "The least direct gap changes by +63 meV when squeezed and by −66 meV when stretched, so its dE/d ln V is −3.22 eV and its dE/dP is 37.5 meV per GPa.", "The integral of the spin density's size, which is 0.29 μB per atom, changes by −0.12% when squeezed and by +0.12% when stretched, so d ln m/d ln V is 0.06.", "The remaining notes are on the crystal's structure and ground state.", "The magnetic order is undecided, since the lowest states are too close to rank with confidence.", "The gap depends on the order: in r²SCAN+U and on the same k-points, another state, with a net moment of 1.5 μB per formula unit, has a gap that is 0.33 eV narrower."]}, "run_times": {"this_property": ["r²SCAN+U relaxation in a fixed cell, 7 runs (44 atoms, 80 k-points, spin-polarised): from 1.8 min (4 steps) to 3.6 min (6 steps) on 16 vCPUs (AMD EPYC), summing to 19 min.", "r²SCAN+U single point with band energies, 3 runs (44 atoms, 80 k-points, spin-polarised): from 73 s (bands at 42 k-points) to 82 s (bands at 54 k-points) on 16 vCPUs (AMD EPYC), summing to 3.8 min.", "Together these used 6.0 vCPU-hours."]}}